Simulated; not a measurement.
{"formula": "Bi2MgTe4", "space_group": "R-3m", "property": "orbital make-up of the electronic states", "method": {"name": "r²SCAN+rVV10, with Löwdin's projections of the states", "program": "our DFT code", "known_error": "In our tests on 61 crystals, our DFT code and VASP agreed within 0.05 eV on a centre and 1 point on a share nine times in ten, but another choice of orbitals often changes a share by 10 to 60% of itself, and typically moves a centre by 0.1 eV, or by 0.3 for an early metal's d and 0.7 for a metal's p."}, "notes": ["Our DFT code projects the states on free atoms' orbitals, made orthogonal by Löwdin's method, and our own script averages over energy, so counts and shares are approximate.", "A shell's centre is the mean energy of the middle 80% of its filled states, over all its element's atoms, and its marks are the means around their 10% and 90% points. Its count includes its share of the bonds, so a formally empty shell has one too.", "Energies are from the valence-band top, and states are counted down to −17 eV. A shell may have gaps between its marks, so its centre is a mean and needn't be a level. Weight in a distant band can pull a mark far out, and the centre too.", "The shares of the highest filled and the lowest empty state are means over any states that are degenerate with them. Those within 0.3 eV can differ, since a flatter band nearby can outweigh that state.", "The rest of the states lies in shells that aren't named, such as most elements' outer s, or in no orbital, as between the atoms. Most metals' empty p shells aren't projected on, so their neighbours' counts and shares take in part of that weight.", "These states are calculated without spin–orbit coupling, which would split Bi 6p and Te 5p, and could mix or swap the make-up of the band edges.", "The remaining notes are on the crystal's structure and ground state.", "The ground state's two gaps alone don't show whether spin–orbit coupling has inverted the bands.", "Without spin–orbit coupling, the gap in r²SCAN+rVV10 of a compound of Pb, Bi or Po can be far wider than the real one, as it is in PbTe and Bi₂Te₃.", "With spin–orbit coupling a gap in r²SCAN+rVV10 is usually too narrow, unless the bands are inverted, so it needn't be nearer the real one than the gap without."], "values": {"filled_shells": {"Bi 6s": {"electrons_per_atom": 2.0, "centre_eV": -10.84, "lower_mark_eV": -12.9, "upper_mark_eV": -4.6}, "Bi 6p": {"electrons_per_atom": 2.6, "centre_eV": null, "lower_mark_eV": null, "upper_mark_eV": -1.8}, "Te 5s": {"electrons_per_atom": 1.9, "centre_eV": -10.73, "lower_mark_eV": -12.4, "upper_mark_eV": -7.9}, "Te 5p": {"electrons_per_atom": 4.6, "centre_eV": -2.28, "lower_mark_eV": -4.5, "upper_mark_eV": -0.7}}, "shares_within_0.3_eV_of_the_valence_band_top_percent": {"Te 5p": 84, "Bi 6s": 10, "Bi 6p": 3, "Te 5s": 1, "the rest": 2}, "shares_within_0.3_eV_of_the_conduction_band_bottom_percent": {"Bi 6p": 51, "Te 5p": 23, "Te 5s": 5, "Bi 6s": 1, "the rest": 20}, "shares_of_the_highest_filled_state_percent": {"Te 5p": 83, "Bi 6s": 13, "the rest": 4}, "shares_of_the_lowest_empty_state_percent": {"Bi 6p": 48, "Te 5p": 21, "Te 5s": 4, "Bi 6s": 1, "the rest": 25}}, "structure": {"cell": {"a": 4.337, "c": 42.497}, "sites": [["Bi", "6c", 0, 0, 0.2455], ["Mg", "3a", 0, 0, 0], ["Te", "6c", 0, 0, 0.1282], ["Te", "6c", 0, 0, 0.3714]], "relaxed_in": "r²SCAN+rVV10", "starting_structure": "a calculated one from the Alexandria database"}, "ground_state": {"method": "r²SCAN+rVV10", "program": "our DFT code", "energy_above_hull_meV_per_atom": 12, "magnetic_order": "none"}, "notes_on_the_results": {"notes": ["Part of Bi 6p lies far down, among the s bands, which pull its lower mark down to −9.2 eV, and can pull its centre too, which comes out at −3.70 eV, so neither is given as a value."]}, "run_times": {"this_property": ["Our DFT code, r²SCAN+rVV10 single point with density of states (7 atoms, 7×7×7 k-mesh, 15×15×15 k-mesh for the density of states): 30 s on 16 vCPUs (AMD EPYC)."]}}